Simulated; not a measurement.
{"property": "formation energy and charge levels of a defect in a 2D semiconductor or insulator", "host": "monolayer WTe₂ (2H)", "formula": "WTe2", "defect": "an adatom of K", "symbol": "K_ad", "series": ["Adatoms on monolayer WTe₂, with what is put in changing", "Monolayers with K as an adatom, with the host changing"], "method": "Plane-wave PAW DFT in our DFT code, on a free-standing monolayer that repeats only in its plane, with no symmetry and no vibrations. r²SCAN+rVV10 made 83 rough relaxations in a cell of 36 sites at one k-point, from different sites, remade bonds, random moves and net spins, and from the lowest neutral shapes among 120 relaxations in a learned potential. The search had no starts from the learned potential PET-MAD. In 3,051 other cases its starts gave a neutral form over 0.1 eV (4% of a typical gap) below the other first starts' in 1.0%, and such a form of another defect in 2.4%. That test covered only neutral states. r²SCAN+rVV10 relaxed the lowest few at each charge in the main cell of 108 sites at Γ, and HSE06, which has no dispersion here, relaxed the lowest few of those, and each charge's shape at the next. r²SCAN+rVV10 also tried HSE06's lowest. rev-vdW-DF2 relaxed only r²SCAN+rVV10's lowest, or failing that HSE06's. Each of these three functionals has its own lattice, which is held. Forces were brought under 0.025 eV/Å. The charges from −2 to +2 were tried. The screened hybrid is a single point on HSE06's structure. It is r²SCAN with a share of exact exchange that follows the sheet's calculated screening, from 5% at short range to 100% at long range. Spin–orbit coupling is only in the values that name it, which are single points with any moment along the normal. Each listed charge's lowest state in the main cell was tested by our DFT code's search for lower electronic states. A charged cell is corrected to a lone defect by our own form of the dielectric-slab correction (after Komsa and others, Phys. Rev. X 4, 031044), with r²SCAN+rVV10's static polarisabilities and the far atoms' potentials.", "lab_check_and_known_error": "This kind missed its lab check for levels, sites and ionisation energies, and passed it for the type of doping. The levels were measured by tunnelling in Mo and W dichalcogenides on substrates, while these sheets are free, and are themselves uncertain by 0.1 to 0.35 eV. With spin–orbit shifts added, HSE06's one-electron levels missed 21 measured depths by 0.30 eV on average (14% of the gap, against a mark of 10%), mostly by being shallower, and ordered 87% of clearly different pairs rightly. Its charge transition levels missed 12 by 0.29 eV (15%), the screened hybrid's by 0.27 (14%), and both ordered only 55% rightly. HSE06 had the measured type of doping in 24 of 26 cases, and the site, shape or spin in 10 of 14, some of them measured on thicker crystals, and two hosts' ionisation energies missed by 3% on average. Before doubtful measurements were set aside those were 25 of 29, 10 of 15 and, for three hosts, 6%. No formation energy was checked against a measurement. In r²SCAN+rVV10, and mostly in Mo and W dichalcogenides, a cell about twice as large moved formation energies and levels by 0.02 eV on average (under 1% of the mean energy or gap), though a shallow carrier's can move by 0.2. In that functional VASP repeated 49 formation energies to 0.02 eV on average (0.7% of their mean size), and 99 levels to under 0.01 eV (0.3% of the gap). In 59 cases from across this kind, a search with three times the starts found an HSE06 state that was over 0.1 eV lower (4% of a typical gap) at 10 of 195 charges, by up to 0.85 eV, though at none in a Mo or W dichalcogenide.", "definitions": "A defect counts as named while its guests stay near their sites and no other atom leaves its own by most of a bond. Other defects of the same atoms, such as swaps, weren't searched in full. Charge transition levels are thermodynamic, between the lowest shapes and spins found at each charge, and include the weakly screened energy of charging a sheet in vacuum. Of the band gaps, only the screened hybrid's and G₀W₀'s have that energy too, so a level just beyond another method's edge (a negative depth) can be inside a free sheet's gap. The screened hybrid's depths can be a few tenths of an eV too large, as its gap is mostly wider than G₀W₀'s and lacks spin–orbit coupling. A substrate or a dielectric would narrow the gap, and make donors and acceptors shallower. A carrier spreads over the cell if its mean weight on the outer half of the atoms is over 60% of that on all. A charge that is only such a carrier isn't counted, and a method that doesn't hold a charge has no value for its levels. A defect that is positive at mid-gap acts as a donor, and one that is negative as an acceptor, while a neutral one may still be a deep trap. There two charges are given where a level lies within 0.1 eV, and a neutral defect's spread carrier counts as given up. The screening length is 2π times the in-plane polarisability. One-electron levels are Kohn–Sham eigenvalues above that method's valence band, aligned by the far atoms with no charge correction. They're among the ten bands on either side of the last filled one, less those that spread over the cell. Without spin or spin–orbit coupling each holds two electrons. HSE06's solid reservoirs have r²SCAN+rVV10's cells, which are scaled to its own minimum unless they hold layers, chains or molecules. In a limit that is rich in one of the host's elements, the monolayer sets the other's, and no further compound is considered. A method in which the monolayer is unstable against its elements has no such limits. Heights count from the bent sheet, and nearest atoms are in Å from the defect's middle, with z along the normal. Moments are Hirshfeld's. A small v is a vacancy.", "notes": ["This semiconducting 2H form of WTe₂ is metastable. In r²SCAN+rVV10 the 1T′ monolayer is 0.12 eV lower for each formula unit.", "At the charge +2, r²SCAN+rVV10 didn't hold a further hole at the defect.", "At the charge -2, r²SCAN+rVV10 didn't hold a further electron at the defect.", "In the screened hybrid the charge -1 is stable over less than 0.15 eV, which is within the method's error."], "host_values": {"lattice_constants_Å": {"HSE06": [3.52], "r²SCAN+rVV10": [3.538], "rev-vdW-DF2": [3.541]}, "bonds_in_HSE06_Å": {"W–Te": [2.71]}, "band_gap_eV": {"HSE06": 1.53, "screened hybrid": 1.9, "r²SCAN+rVV10": 1.18, "rev-vdW-DF2": 1.1, "r²SCAN+rVV10 with spin–orbit coupling": 0.86, "G₀W₀ from r²SCAN, on HSE06's structure": 1.71}, "valence_band_from_the_vacuum_eV": {"HSE06": -5.0, "screened hybrid": -5.2, "r²SCAN+rVV10": -4.88, "rev-vdW-DF2": -4.9, "r²SCAN+rVV10 with spin–orbit coupling": -4.59}, "static_screening_length_in_r²SCAN+rVV10_Å": 61.4, "carriers_trapped_by_the_perfect_sheet": {"about": "In the same cells and methods, the sheet with no defect was searched for a pair of holes or of electrons that traps itself, from joined atoms and broken bonds, and in HSE06 for a single carrier, from a few distortions. A positive depth means that they are lower trapped than in the band, and a negative one that the state is metastable. No barrier to trapping was calculated, and none of this was checked against a measurement.", "states": [{"carriers": "an electron", "structure_in_HSE06": "No bond is made or broken. The largest moment is 0.49 μB, on W.", "transition": "(0/-1)", "below_the_conduction_band_eV": {"HSE06": -0.28, "screened hybrid": -0.08}}]}, "formation_energy_eV_per_formula_unit": {"HSE06": -0.39, "r²SCAN+rVV10": 0.01, "rev-vdW-DF2": 0.06}}, "formation_energy_when_neutral_eV": {"caution": "Some of these results are doubtful; see the notes after them.", "from bcc K": {"HSE06": -0.21, "r²SCAN+rVV10": -0.5, "rev-vdW-DF2": -0.32}, "notes_on_the_results": {"caution": ["The defect overlaps its images, so this value depends on the cell's size. In r²SCAN+rVV10 it moves by +0.24 eV from Γ to the zone's boundary. In r²SCAN+rVV10 and rev-vdW-DF2 a carrier spreads over the cell, unlike in HSE06."]}}, "energy_released_as_the_free_neutral_atom_joins_the_sheet_eV": {"HSE06": 1.05, "r²SCAN+rVV10": 1.41, "rev-vdW-DF2": 1.15}, "charge_with_the_Fermi_level_at_mid_gap": {"HSE06": "+1", "screened hybrid": "+1", "r²SCAN+rVV10": "+1", "rev-vdW-DF2": "+1"}, "charges_stable_within_the_gap": {"HSE06": [1, 0], "screened hybrid": [1, 0, -1]}, "charge_transition_levels": [{"transition": "(+1/0)", "caution": "Some of these results are doubtful; see the notes after them.", "from_the_vacuum_eV": {"HSE06": -3.88, "screened hybrid": -3.88, "r²SCAN+rVV10": -4.0, "rev-vdW-DF2": -4.08, "r²SCAN+rVV10 with spin–orbit coupling": -4.01}, "above_the_valence_band_eV": {"HSE06": 1.12, "screened hybrid": 1.32, "r²SCAN+rVV10": 0.88, "rev-vdW-DF2": 0.82, "r²SCAN+rVV10 with spin–orbit coupling": 0.58}, "below_the_conduction_band_eV": {"HSE06": 0.4, "screened hybrid": 0.58, "r²SCAN+rVV10": 0.3, "rev-vdW-DF2": 0.28, "r²SCAN+rVV10 with spin–orbit coupling": 0.28}, "notes_on_the_results": {"caution": ["The defect overlaps its images, so this value depends on the cell's size. In r²SCAN+rVV10 it moves by +0.24 eV from Γ to the zone's boundary. In r²SCAN+rVV10, rev-vdW-DF2 and r²SCAN+rVV10 with spin–orbit coupling a carrier spreads over the cell, unlike in HSE06."]}}, {"transition": "(0/-1)", "caution": "Some of these results are doubtful; see the notes after them.", "from_the_vacuum_eV": {"HSE06": -3.29, "screened hybrid": -3.34, "r²SCAN+rVV10": -3.36, "rev-vdW-DF2": -3.5, "r²SCAN+rVV10 with spin–orbit coupling": -3.37}, "above_the_valence_band_eV": {"HSE06": 1.71, "screened hybrid": 1.86, "r²SCAN+rVV10": 1.52, "rev-vdW-DF2": 1.4, "r²SCAN+rVV10 with spin–orbit coupling": 1.22}, "below_the_conduction_band_eV": {"HSE06": -0.18, "screened hybrid": 0.04, "r²SCAN+rVV10": -0.35, "rev-vdW-DF2": -0.3, "r²SCAN+rVV10 with spin–orbit coupling": -0.37}, "notes_on_the_results": {"caution": ["The defect overlaps its images, so this value depends on the cell's size. In r²SCAN+rVV10 it moves by -0.24 eV from Γ to the zone's boundary. In HSE06 and the screened hybrid the perfect sheet's own level for trapped electrons is deeper than this one or within 0.2 eV of it, so in this step the defect holds them little better, if at all. In r²SCAN+rVV10, rev-vdW-DF2 and r²SCAN+rVV10 with spin–orbit coupling a carrier spreads over the cell, unlike in HSE06."]}}], "agreement_of_the_methods": "HSE06, r²SCAN+rVV10 and rev-vdW-DF2 agree on the sign of the formation energy from the elements, and span 0.29 eV, or 58% of the largest. HSE06, screened hybrid, r²SCAN+rVV10 and rev-vdW-DF2 agree on its charge at mid-gap. From the vacuum, the 4 functionals' (+1/0) levels span 0.20 eV, or 13% of HSE06's gap. From the vacuum, the 4 functionals' (0/-1) levels span 0.21 eV, or 14% of HSE06's gap.", "states": [{"charge": 1, "method": "HSE06", "net_spin_μB": 0, "structure": "One K lies 2.89 Å beyond the sheet's outer plane of atoms, in line with a site of W along the normal, with 3 Te at 3.56 Å.", "Bader_charges_e": ["K +0.90"], "one_electron_levels_in_the_gap_eV": {"HSE06": [], "r²SCAN+rVV10 with spin–orbit coupling": []}, "charge_correction_eV": 0.97, "nearest_atoms": ["K 0.00 0.00 4.70", "Te 1.77 -1.02 1.79", "Te 0.00 2.05 1.79", "Te -1.78 -1.02 1.79", "W 0.00 0.00 0.01"], "next_states_found": [{"higher_by_eV": {"HSE06": 0.03}, "net_spin_μB": 0, "structure": "One K lies 2.93 Å beyond the sheet's outer plane of atoms, in a hollow, with 3 Te at 3.59 Å."}]}, {"charge": 0, "method": "HSE06", "net_spin_μB": 1, "structure": "One K lies 2.71 Å beyond the sheet's outer plane of atoms, in line with a site of W along the normal, with 3 Te at 3.43 (×2) and 3.47 Å.", "largest_moments_μB": ["W 0.63", "W 0.13", "W 0.12", "W 0.10"], "Bader_charges_e": ["K +0.87"], "one_electron_levels_in_the_gap_eV": {"HSE06": ["0.83: up, filled, 73% on W, 26% on Te", "0.15: down, filled, 70% on W, 30% on Te"], "r²SCAN+rVV10 with spin–orbit coupling": []}, "nearest_atoms": ["K 0.00 0.00 4.51", "Te 1.73 -0.93 1.70", "Te -1.73 -0.93 1.70", "Te 0.00 2.26 1.88", "W 0.00 0.35 0.01"], "next_states_found": [{"higher_by_eV": {"HSE06": 0.04}, "net_spin_μB": 1, "structure": "One K lies 2.73 Å beyond the sheet's outer plane of atoms, in line with a site of W along the normal, with 3 Te at 3.45 Å."}, {"higher_by_eV": {"HSE06": 0.08}, "net_spin_μB": 1, "structure": "One K lies 2.79 Å beyond the sheet's outer plane of atoms, in a hollow, with 3 Te at 3.49 Å."}]}, {"charge": -1, "method": "HSE06", "net_spin_μB": 0, "structure": "One K lies 2.67 Å beyond the sheet's outer plane of atoms, in line with a site of W along the normal, with 3 Te at 3.37 (×2) and 3.42 Å. Of the host's atoms, these have drawn together: W–W from 3.52 to 2.98 Å and W–W from 3.52 to 2.99 Å.", "Bader_charges_e": ["K +0.85"], "one_electron_levels_in_the_gap_eV": {"HSE06": ["0.22: filled, 67% on W, 33% on Te", "0.91: filled, 64% on W, 35% on Te"], "r²SCAN+rVV10 with spin–orbit coupling": ["0.54 (×2): filled"]}, "charge_correction_eV": 0.42, "nearest_atoms": ["K 0.00 0.00 4.47", "Te 1.69 -0.74 1.65", "Te -1.69 -0.75 1.66", "Te 0.01 2.42 2.06", "W 0.00 0.71 0.01"]}], "lowest_neutral_shapes_of_the_search": [{"method": "r²SCAN+rVV10, roughly, in the small cell", "above_the_lowest_eV": 0.0, "net_spin_μB": 1, "structure": "One K lies 2.65 Å beyond the sheet's outer plane of atoms, in line with a site of W along the normal, with 3 Te at 3.38 (×2) and 3.43 Å."}, {"method": "r²SCAN+rVV10, roughly, in the small cell", "above_the_lowest_eV": 0.05, "net_spin_μB": 1, "structure": "One K lies 2.68 Å beyond the sheet's outer plane of atoms, in a hollow, with 3 Te at 3.40 (×2) and 3.47 Å."}, {"method": "r²SCAN+rVV10, roughly, in the small cell", "above_the_lowest_eV": 0.15, "net_spin_μB": 1, "structure": "One K lies 2.71 Å beyond the sheet's outer plane of atoms, in a hollow, with 3 Te at 3.38 (×2) and 3.50 Å. Of the host's atoms, these have drawn together: W–W from 3.54 to 2.90 Å (×2), W–W from 3.54 to 2.92 Å, W–W from 3.54 to 2.95 Å, W–W from 3.54 to 2.96 Å and W–W from 3.54 to 2.97 Å (×3), among others."}], "run_times": ["r²SCAN+rVV10 single point in our DFT code (36 atoms): 15 s on 4 vCPUs (AMD EPYC).", "r²SCAN+rVV10 rough relaxations of the search, up to eight in turn, in our DFT code, 17 runs (37 atoms): 98 to 12,929 s each on 4 vCPUs (AMD EPYC 9755).", "relaxations with a learned potential, and not DFT (37 atoms): 4 s on one shared H100.", "r²SCAN+rVV10 single point in our DFT code, 5 runs (108 to 109 atoms): 45 to 335 s each on 16 vCPUs (AMD EPYC, AMD EPYC 9755).", "r²SCAN+rVV10 relaxation in our DFT code, 15 runs (109 atoms): 138 to 2,411 s each on 16 vCPUs (AMD EPYC 9755, Intel Xeon 6975P-C, Intel Xeon Platinum 8488C).", "HSE06 single point in our DFT code (108 atoms): 13 s on one H100.", "HSE06 relaxation in our DFT code, 14 runs (109 atoms): 12 to 33 s each on one H100.", "HSE06 search for a lower electronic state in our DFT code, 5 runs (109 atoms): 54 to 103 s each on one H100.", "r²SCAN+rVV10 search for a lower electronic state in our DFT code, 5 runs (109 atoms): 720 to 2,310 s each on 16 vCPUs (AMD EPYC 9755, Intel Xeon 6975P-C).", "screened hybrid single point in our DFT code (108 atoms): 33 s on one H200.", "screened hybrid single point with a search for a lower electronic state in our DFT code, 3 runs (109 atoms): 50 to 156 s each on one H100.", "rev-vdW-DF2 single point in our DFT code (108 atoms): 26 s on 16 vCPUs (AMD EPYC).", "rev-vdW-DF2 relaxation with a search for a lower electronic state in our DFT code, 3 runs (109 atoms): 114 to 511 s each on 16 vCPUs (AMD EPYC 9755).", "r²SCAN+rVV10 spin–orbit single point in our DFT code (108 atoms): 17 s on one H200.", "r²SCAN+rVV10 spin–orbit single point with a search for a lower electronic state in our DFT code, 3 runs (109 atoms): 23 to 93 s each on one H100."]}